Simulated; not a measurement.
{"formula": "La3NiGe2", "space_group": "Pnma", "property": "a calculation that gave no result", "of": {"calculation": "a core-hole calculation", "settings": {"element": "Ge"}}, "method": {"name": "a core-hole calculation in r²SCAN, for the crystal as relaxed in r²SCAN", "program": "VASP 6.6.1"}, "caution": "The crystal's structure or ground state is in some doubt; see the notes after the results.", "structure": {"cell": {"a": 12.073, "b": 4.361, "c": 12.002}, "sites": [["La", "4c", 0.0627, 0.25, 0.1274], ["La", "4c", 0.2179, 0.25, 0.8041], ["La", "4c", 0.3848, 0.25, 0.0538], ["Ni", "4c", 0.1267, 0.25, 0.3657], ["Ge", "4c", 0.2995, 0.25, 0.4922], ["Ge", "4c", 0.4741, 0.25, 0.8107]], "relaxed_in": "r²SCAN", "starting_structure": "a calculated one from the Open Quantum Materials Database"}, "ground_state": {"method": "r²SCAN", "program": "our DFT code", "energy_above_hull_meV_per_atom": 2, "magnetic_order": "ferromagnetic", "kind_of_order_is_decided_in_this_method": false}, "notes_on_the_results": {"notes": ["It was stopped before it finished.", "The remaining notes are on the crystal's structure and ground state.", "The magnetic order is undecided, since a rougher run with opposed spins, which are slight within the atomic spheres, ended near or below parallel spins and wasn't followed up. DFT often gives a metal weak moments that the real one lacks, so this one's may not be real."]}, "run_times": {"this_calculation": ["VASP, r²SCAN ground state with its core levels (24 atoms, 144 k-points, spin-polarised): 4.9 h on 16 vCPUs (AMD EPYC).", "VASP, r²SCAN ΔSCF core-level binding energy from a ground state and a core-hole run (72 atoms, 3×3×3 k-mesh, spin-polarised): 19 h on 16 vCPUs (AMD EPYC).", "VASP, r²SCAN ΔSCF core-level binding energy from a ground state and a core-hole run, unfinished (72 atoms, 3×3×3 k-mesh, spin-polarised): 20 h on 16 vCPUs (AMD EPYC).", "Together these used 699 vCPU-hours."]}}